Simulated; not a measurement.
{"formula": "InSbSe3", "space_group": "Pnma", "property": "core-level shift in X-ray photoemission", "of": {"line": "In 3d", "reference": "indium, in space group 139"}, "method": {"name": "r²SCAN without spin–orbit coupling, with a core electron taken out of one atom in a supercell of 60 atoms, and the valence electrons relaxed (ΔSCF). Our own script subtracts the reference crystal's result", "program": "VASP 6.6.1, with our DFT code and pydefect 0.10.1 for a charged supercell's images", "known_error": "In our tests on 31 lines of mostly covalent crystals with a gap and no oxygen or halogen, it missed the measured shifts by 0.3 eV on average, usually too high, and by about 0.9 in diamond, AlN and ZnS, while in ionic oxides most shifts were about 1 eV too high."}, "notes": ["The hole leaves the supercell charged. The screening part includes a correction of +0.16 eV for its periodic images, with the electrons' permittivity of 9.6 to 12.1 that our DFT code gives in r²SCAN.", "Counted from the valence band's top, as the known error's measurements of such crystals are too, a shift tells as much of that top as of the atom's charge. Counted from the Fermi level, as most spectra are, the line would lie higher by up to that top's real distance from the conduction band. The top is r²SCAN's, whose error differs between kinds of state, so a small shift between two crystals with unlike tops may be the functional's.", "A positive shift is a higher binding energy than the reference's. The initial-state part is from the level's depth in the ground state, and the screening part is positive where the hole is screened less well than in the reference. Satellites, vibrations and surfaces are left out.", "The level's depth is from the crystal's own cell, and the screening part from two runs of the supercell with the same settings, with the hole and without. There the hole's atom is a species of its own, and the others may have softer PAW files.", "The reference was calculated at its measured structure.", "The remaining notes are on the crystal's structure and ground state.", "The gap in r²SCAN+rVV10 is typically 20 to 30% too narrow, by our tests."], "structure": {"cell": {"a": 9.744, "b": 4, "c": 13.904}, "sites": [["In", "4c", 0.1481, 0.25, 0.0454], ["Sb", "4c", 0.0288, 0.25, 0.6429], ["Se", "4c", 0.0048, 0.25, 0.8811], ["Se", "4c", 0.161, 0.25, 0.4771], ["Se", "4c", 0.3065, 0.25, 0.2069]], "relaxed_in": "r²SCAN+rVV10", "starting_structure": "a calculated one from the Materials Project"}, "values": {"binding_energy_from_the_valence_band_top_eV": 443.67, "binding_energy_shift_eV": -0.23, "initial_state_part_eV": -0.89, "screening_part_eV": 0.66, "counted_from": "the valence band's top", "reference_counted_from": "the Fermi level"}, "ground_state": {"method": "r²SCAN+rVV10", "program": "our DFT code", "energy_above_hull_meV_per_atom": 0, "magnetic_order": "none"}, "run_times": {"this_property": ["Our DFT code, r²SCAN DFPT permittivity and Born charges with their ground state (20 atoms, 63 k-points, further k-points of its own for the field's response): 3.2 min on 16 vCPUs (Intel Xeon).", "pydefect, image-charge correction: 2 s on 4 vCPUs (AMD EPYC).", "Its runs, timed or not, include those on its reference."]}}